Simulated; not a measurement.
{"formula": "AmPO4", "space_group": "P2_1/c", "property": "band gap", "method": {"name": "HSE06, without phonons or spin–orbit coupling", "program": "our DFT code", "known_error": "We have no test on such magnets, and in our tests on four magnetic dioxides of actinides HSE06 missed the measured gap by 0.3 eV on average."}, "notes": ["The least direct gap is taken within one spin.", "With americium this gap may depend on the code: in our one test, of its diiodide, VASP's was 0.4 eV narrower than our DFT code's.", "HSE06's band edges were sought on its k-mesh, at points where the ground state's bands lie at or near their edges, and where its own levels pointed to a narrower gap. So a place that symmetry doesn't fix is usually taken from those bands, and is only rough.", "Spin–orbit coupling, which is left out, splits a partly filled f shell, and may change this gap markedly.", "Coordinates of k are in the reciprocal axes of the conventional cell.", "The remaining notes are on the crystal's structure and ground state.", "Nearly all the compounds of Am from which the hull is built are copies of like elements' compounds, so a missing competing phase is likelier than usual.", "A partly filled 5f shell has several states in r²SCAN, and a calculation can end in one that is up to 0.1 eV per atom above the lowest, with another gap and another ranking of the magnetic orders. In our tests against measurement, r²SCAN bound trivalent americium too weakly, by about 0.8 eV for each Am atom, and tetravalent by 0.4. So it can make americium divalent where it really isn't.", "The ground state's moments on americium are the spins alone, without the orbital moments that spin–orbit coupling brings. In trivalent americium, the usual kind, the orbital moment cancels the spin, so americium may really have no moment.", "r²SCAN puts the filled 5f levels of americium too high and the empty ones too low, so the real gap may be much wider than r²SCAN's, as it was by 1.5 to 2 eV in our tests of three dioxides.", "r²SCAN can choose the wrong magnetic order, or give one to a crystal that really has none."], "caution": "The crystal's structure or ground state is in some doubt; see the notes after the results.", "values": {"band_gap_eV": 3.34, "gap_type": "indirect", "valence_top_at": "near k = (0.05, 0, 0.14)", "conduction_bottom_at": "near k = (0.42, 0.25, −0.75)", "least_direct_gap_eV": 3.39, "least_direct_gap_at": "Γ", "band_gap_with_spin_orbit_eV": null}, "structure": {"cell": {"a": 6.418, "b": 6.992, "c": 8.148, "beta": 126.73}, "sites": [["Am", "4e", 0.1814, 0.1616, 0.2775], ["P", "4e", 0.3109, 0.6644, 0.197], ["O", "4e", 0.1204, 0.6643, 0.6177], ["O", "4e", 0.1937, 0.5088, 0.2525], ["O", "4e", 0.3362, 0.6053, 0.0277], ["O", "4e", 0.409, 0.2158, 0.1231]], "relaxed_in": "r²SCAN", "starting_structure": "a guess, made by putting other elements into another crystal's structure, with its cell estimated from like compounds, by learned potentials and a fit to DFT's volumes"}, "ground_state": {"method": "r²SCAN", "program": "our DFT code", "energy_above_hull_meV_per_atom": 0, "band_gap_eV": 0.57, "band_gap_with_spin_orbit_eV": 0.42, "magnetic_order": "ferromagnetic", "kind_of_order_is_decided_in_this_method": false}, "notes_on_the_results": {"notes": ["Both edges belong to the majority spin.", "HSE06 with spin–orbit coupling isn't set up here for magnets. The change that the coupling makes in r²SCAN would leave a gap of 3.18 eV, but what it does to this partly filled shell there needn't hold in HSE06.", "The remaining notes are on the crystal's structure and ground state.", "The magnetic order is undecided, since the lowest states are too close to rank with confidence."]}, "run_times": {"this_property": ["Our DFT code, HSE06 single point with band energies, 2 runs (24 atoms, 24 k-points, bands at 8 k-points, spin-polarised): 8.1 to 13 min each on 16 vCPUs (Intel Xeon).", "Our DFT code, PBEsol+U single point, 2 runs (24 atoms, 12 k-points, spin-polarised): 25 to 47 s each on 4 vCPUs (Intel Xeon).", "Our DFT code, PBEsol+U search for the lowest filling of the orbitals (24 atoms, 12 k-points, spin-polarised, light settings): 2.3 min on 4 vCPUs (Intel Xeon).", "Together these used 6.0 vCPU-hours."]}}